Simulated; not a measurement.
{"formula": "NiCo5Te8", "space_group": "F-43m", "property": "electric field gradients and quadrupole couplings", "method": {"name": "r²SCAN", "program": "dft", "known_error": "In our tests on 74 crystals, none a known magnet or with a U, 83 quadrupole couplings lay typically 10% from the measured ones, but small ones can be far off, and in four salts with nearly degenerate d orbitals Fe's Mössbauer splittings were mostly 1.6 to 3 times too large."}, "notes": ["The gradients are for atoms at rest. Vzz is the tensor's principal value of largest size. A coupling is the size of eQVzz/h, for the isotope's tabulated quadrupole moment Q (Stone, IAEA, INDC(NDS)-0833, 2021). A site's number counts its element's sites in the structure's order.", "Spin–orbit coupling is left out, which can move the gradients at and beside Te. In our tests it moved some heavy elements' by next to nothing, and Bi's in Bi₂Se₃ by over half.", "The gradients are those of the magnetic state, whose order, uneven filling of the orbitals or slight distortion can give a site a gradient or an asymmetry that the structure's symmetry forbids. Where it makes a site's atoms differ, the largest is given. An NQR line leaves out the hyperfine field of that order, which would split it.", "The remaining notes are on the crystal's structure and ground state.", "r²SCAN can give a metal moments that are too large, or that the real one lacks, and can choose the wrong order.", "r²SCAN puts the magnetic metals Cr, Fe and Co too low in energy beside many of their compounds, so this crystal's energy above the hull may be too high."], "caution": "Some of these results are doubtful; see the notes after them.", "values": {"sites": {"Ni": {"Vzz_1e21_V_per_m2": 0.0}, "Co1": {"Vzz_1e21_V_per_m2": 0.0}, "Co2": {"Vzz_1e21_V_per_m2": -2.17, "asymmetry": 0.0, "Vzz_axis": "along ⟨111⟩", "isotope": "59Co", "quadrupole_coupling_size_MHz": 22.0, "highest_NQR_line_MHz": 4.71}, "Te1": {"Vzz_1e21_V_per_m2": -2.75, "asymmetry": 0.0}, "Te2": {"Vzz_1e21_V_per_m2": -3.27, "asymmetry": 0.0}}}, "structure": {"cell": {"a": 10.603}, "sites": [["Ni", "4a", 0, 0, 0], ["Co", "4c", 0.25, 0.25, 0.25], ["Co", "16e", 0.6256, 0.6256, 0.6256], ["Te", "16e", 0.385, 0.385, 0.385], ["Te", "16e", 0.8658, 0.8658, 0.8658]], "relaxed_in": "r²SCAN", "starting_structure": "a guess, made by putting other elements into another crystal's structure, and relaxing or resizing it with learned potentials"}, "ground_state": {"method": "r²SCAN", "program": "dft", "energy_above_hull_meV_per_atom": 34, "magnetic_order": "ferromagnetic"}, "notes_on_the_results": {"notes": ["By Löwdin's projections, Co2's d orbitals hold 7.99 electrons, and dxy + dx²−y² − (dxz + dyz)/2 − dz² is −0.08, with z along the axis of Vzz. These counts move charge from anions to cations, so they compare only between sites with like neighbours, and to about 0.03 electron. A positive imbalance makes Vzz more positive, but uneven p orbitals, which aren't counted, often outweigh it.", "At Te1 and Te2, a coarser mesh of k-points may change the gradient by up to a quarter, or by 0.04 × 10²¹ V/m² where it is small."]}, "run_times": {"this_property": ["r²SCAN single point with electric field gradients, 2 runs (14 atoms, spin-polarised): 63 s (7×7×7 k-mesh) and 85 s (9×9×9 k-mesh) on 16 vCPUs (Intel Xeon).", "r²SCAN single point (14 atoms, 7×7×7 k-mesh, spin-polarised): 43 s on 16 vCPUs (AMD EPYC).", "Together these used 51 vCPU-minutes."]}}